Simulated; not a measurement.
{"fragment": "HI", "formula": "HI", "covered_by": "I*, 6 in the cell, or 6.0 a nm²", "face": "Rh(111)", "about": "Part of a network of reactions for the thermal atomic layer deposition of Rh on itself. The slab was cut from the crystal at rev-vdW-DF2's lattice (a = 3.811 Å), and is 6.6 Å thick, with its lowest 50% of atoms held. In rev-vdW-DF2's tests of this slab with Cl, CO and an adatom, a finer k-mesh than the energies' moved an energy of adsorption by up to 0.01 eV (0.6%), a wider cell (where the site was the same) by 0.04 eV (2.1%), and more held layers by 0.06 eV (3.0%), where the percentages are of those energies' mean size. The clean slab has no moment in rev-vdW-DF2, but r²SCAN+rVV10 has a magnetic state that is 3 meV an atom lower, which isn't used.", "method": "Plane-wave PAW DFT in our DFT code. rev-vdW-DF2 made the structures and vibrations, from starts that learned potentials proposed, and r²SCAN+rVV10, optB88-vdW and RPBE are single points on those structures. optB88-vdW is close kin to rev-vdW-DF2, so their agreement shows little. RPBE has no dispersion, so it binds large fragments too weakly, to the slab and to each other. A star marks what is adsorbed. Energies are electronic, with no zero-point energy unless they say so. PET-MAD ran with D3 dispersion. The slab is Rh64, with its lowest 32 atoms held, in a cell of 1.01 nm² by 22.5 Å, with a dipole correction. Its k-mesh is 2×2 shifted for structures and 3×3 shifted for energies, which are extrapolated from a Gaussian smearing of 0.2 eV. Each energy had a search for lower electronic states. rev-vdW-DF2's also tested for a magnet, and the other methods have spin only where it found one. In a bond or a structure the slab's atoms are marked (s) and the layer's (l), and z is from the slab's highest atom under the layer alone. Atoms count as bonded within 1.22 times the sum of their covalent radii plus 0.1 Å, and hollows of different stacking aren't told apart. Wavenumbers are with the slab held still, so by the reduced mass the stretch of a bond to one of its atoms is too low, by up to about half where that atom is much the lighter. The layer is held still too, so the stretch of a heavy atom's bond to one of its light atoms can be several times too low. The layer's copies are spectators, and whatever the equation names is added to them. Every structure has that same count, which stay whole on the slab but are arranged anew, and its energy is taken against the layer alone, as its own search arranged it, which needn't be the lowest way. What is added can squeeze the spectators into the rest of a small cell, which can cost more than on a wide face at this coverage. Only a metal atom that is added, bare or in a complex, may bond to spectators, and not if one of its ligands is their like. Any other bond to one counts as another species, and so as another step. Whether such a layer would form, or last at a process's temperature, isn't tested here.", "the_layer_alone_in_rev-vdW-DF2": {"copies_by_their_bonds": {"I to 3 Rh": 4, "I to 1 Rh": 1, "I to 2 Rh": 1}}, "known_errors": ["Against 9 binding energies of H, O and small molecules on Ru, Rh and Ir, derived from measurements, the mean absolute error was 0.33 eV (29% of the mean size) in rev-vdW-DF2, 0.49 (43%) in r²SCAN+rVV10, 0.33 (29%) in optB88-vdW and 0.29 (25%) in RPBE. In rev-vdW-DF2, all of them were too strong. RPBE's error is mostly that of NH₃ and two alkanes, which it binds too weakly or not at all. In rev-vdW-DF2, 7 differences between them of over 0.2 eV (0.61 on average) were 25% off, and 100% had the right sign. So rev-vdW-DF2 missed our pass mark (0.2 eV and 25%, with differences under 50% off and 85% right in sign). Trends between faces are barely tested. No measured case had a halogen, a precursor or a large ligand, or was on Mo or a compound.", "That check is of clean faces. Among spectators only two values were checked, water's binding among O on Ru and CO's barrier to burning among O on Rh (with 0.44 of a layer, against the measured 0.5), and the mean absolute error was 0.18 eV (20% of the mean size) in rev-vdW-DF2, 0.33 (37%) in r²SCAN+rVV10, 0.18 (21%) in optB88-vdW and 0.27 (30%) in RPBE. These are too few for a pass.", "A lower arrangement may exist. A fragment that is no step's reactant has seldom had such a start.", "Of 161 random states and tops on covered faces, a search twice as long from another seed found one lower by over 0.1 eV for 29 (18%), by 1.12 eV at most, and only a higher one for 25. It found one for 1 of the 2 that had none.", "In 14 random cases with no spin in the narrower cells, VASP's r²SCAN+rVV10 gave the saddles' heights over their two ends within 0.008 eV of this program's on average (1.0% of their mean size), and 0.04 eV at worst."], "search": "The learned potential PET-MAD relaxed 56 starts, and then 32 changes to the lowest. One more had DFT's state on the clean face, held while the spectators settled. Some were set aside, as it broke up (18 starts); it bonded to a spectator (8 starts). Another learned potential relaxed the lowest again. DFT relaxed 4 of the proposed structures.", "reaction": "HI(g) → HI*", "its_energy_eV": {"covered": {"rev-vdW-DF2": -0.57, "r²SCAN+rVV10": -0.72, "optB88-vdW": -0.58, "RPBE": 0.37, "range": "1.09 eV, 195% of their mean size (0.15 eV without RPBE)", "signs": "differ, but only by RPBE's"}, "clean": {"rev-vdW-DF2": -0.76, "r²SCAN+rVV10": -0.9, "optB88-vdW": -0.77, "RPBE": -0.15}}, "rise_from_the_clean_face_eV": {"rev-vdW-DF2": 0.19, "r²SCAN+rVV10": 0.17, "optB88-vdW": 0.19, "RPBE": 0.52, "range": "0.35 eV, 131% of their mean size (0.02 eV without RPBE)", "signs": "agree"}, "in_rev-vdW-DF2": {"bonded": "I to 1 Rh", "bonded_on_the_clean_face": "I to 1 Rh", "bonds_to_the_slab_Å": {"I1–Rh(s)": [2.69]}, "own_bonds_Å": {"I1–H2": 1.72}, "bader_charge_e": 0.1, "bader_charges_e": {"I1": 0.09, "H2": 0.0}, "work_function_eV": {"the_layer_alone": 4.68, "with_it": 4.5}, "wavenumbers_cm-1": "63 68 87 408 514 1458", "to_the_nearest_spectators_Å": ["H2–I(l) 2.31", "I1–I(l) 3.94", "I1–I(l) 3.95"], "structure_Å": "I1 0.00 0.00 2.69; H2 1.33 1.07 2.84; Rh(s) -0.01 0.10 0.00; I(l) 2.92 2.67 2.31; I(l) -3.72 1.20 2.19; I(l) -0.80 3.84 2.21"}, "doubts": ["Some of these results are doubtful; see the notes after them."], "notes_on_the_results": {"doubts": ["In rev-vdW-DF2 1 of 2 starts of HI* on the clean face didn't stay as they were. The lowest of those became H* + I*, 1.99 eV below the given state, which may be short-lived."]}, "run_times": ["a search for a fragment's layers with the learned potential PET-MAD (74 atoms): 710 s on 16 vCPUs (AMD EPYC).", "anneals by molecular dynamics, and relaxations with a learned potential, and not DFT (70 atoms): 115 s on one shared H100.", "relaxations with a learned potential, and not DFT, 2 runs (70 to 72 atoms): 1 s each on one shared H100.", "rev-vdW-DF2 relaxation of a slab in our DFT code, 8 runs (70 to 72 atoms): 47 to 158 s each on 16 vCPUs (AMD EPYC).", "rev-vdW-DF2 single point on a slab in our DFT code, with a search for lower electronic states, 3 runs (70 to 72 atoms): 24 to 221 s each on 16 vCPUs (AMD EPYC).", "a search for a fragment's poses with the learned potential PET-MAD (66 atoms): 242 s on 16 vCPUs (AMD EPYC).", "a search for a fragment's poses among spectators with the learned potential PET-MAD (72 atoms): 215 s on 16 vCPUs (AMD EPYC).", "a search for spectators' places around a held fragment with the learned potential PET-MAD (72 atoms): 68 s on 16 vCPUs (Intel Xeon).", "r²SCAN+rVV10 single point on a slab in our DFT code, with a search for lower electronic states, 2 runs (70 to 72 atoms): 101 to 138 s each on 16 vCPUs (AMD EPYC).", "optB88-vdW single point on a slab in our DFT code, with a search for lower electronic states, 2 runs (70 to 72 atoms): 30 to 36 s each on 16 vCPUs (AMD EPYC).", "RPBE single point on a slab in our DFT code, with a search for lower electronic states, 2 runs (70 to 72 atoms): 32 to 47 s each on 16 vCPUs (AMD EPYC).", "rev-vdW-DF2 force constants of an adsorbate by finite differences in our DFT code (72 atoms): 194 s on 16 vCPUs (AMD EPYC)."]}